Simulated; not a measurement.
{"formula": "Pt2Sn3", "space_group": "P6_3/mmc", "property": "dilute substitutional solute", "of": {"solute": "Mn"}, "method": {"name": "r²SCAN supercell, relaxed in a fixed cell and corrected for its strain", "program": "dft", "known_error": "In pure non-magnetic metals, plain r²SCAN missed 22 measured heats of solution by 0.13 eV on average and up to 0.5, 32 changes of volume by 0.6 Å³ and up to 3.8, with transition metals' the worst, and 18 bindings with a vacancy by 0.07 eV and up to 0.2, and all three heats at saturation were 0.3 to 0.7 eV too high; no compound was checked."}, "notes": ["One atom of Mn took the place of one of Sn or Pt in a supercell of 70 atoms that repeats every 11.6 Å, and the atoms were relaxed in the fixed cell. Each of three unlike sites was calculated.", "An element's sites are numbered in the order in which the structure lists them.", "The values leave out spin–orbit coupling."], "structure": {"cell": {"a": 4.37, "c": 13.058}, "sites": [["Pt", "4f", "1/3", "2/3", 0.1429], ["Sn", "2b", 0, 0, 0.25], ["Sn", "4f", "1/3", "2/3", 0.5711]], "relaxed_in": "r²SCAN", "starting_structure": "a measured one from the Crystallography Open Database"}, "values": {"replaces": "Sn", "site": ["Sn", "4f", "1/3", "2/3", 0.5711], "heat_of_solution_from_its_element_eV": -0.28, "chemical_potential_of_the_replaced_atom_for_that_heat_from_its_element_eV": -0.13, "heat_of_solution_at_saturation_eV": 0.17, "change_of_volume_Å3_per_solute_atom": -6.6, "solute_moment_μB": 4.3}, "ground_state": {"method": "r²SCAN", "program": "dft", "energy_above_hull_meV_per_atom": 0, "magnetic_order": "none"}, "notes_on_the_results": {"notes": ["Its heat of solution on Sn2 is −0.28 eV, counted from antiferromagnetic δ-Mn (space group Im-3m, lower in r²SCAN than its usual form), so dissolving it gives off heat. That is for the growth of the host that favours the solute most, with a chemical potential, counted from the element at 0 K, of −0.13 eV for Sn, in equilibrium with solid PtSn from the Materials Project. The heat would be −0.06 eV on Sn1 and 0.27 eV on Pt, in the growth that favours each. So those differences needn't be site preferences. The Mn prefers the site of Sn2 to that of Pt by 0.64 eV where the host is grown poorest in Sn, and the site of Sn2 to that of Pt by 0.49 eV where it is poorest in Pt. At saturation the heat on Sn2 is 0.17 eV, with chemical potentials, counted from the elements at 0 K, of −0.44 eV for Mn and −0.13 eV for Sn, in equilibrium with solid PtSn from the Materials Project and solid MnPtSn from the Materials Project. The higher the heat at saturation, the less dissolves.", "With the Mn on Sn2, relaxing moves the nearest atoms: 4 Pt by under 0.01 Å on average; 3 Sn by 0.11 Å inwards. The Mn stays on the site, and as nearest neighbours has 4 Pt at 2.68 to 2.83 Å and 3 Sn at 3.01 Å. By the cell's stress and the host's bulk modulus, each atom of Mn would shrink the crystal by 6.6 Å³, or 31% of a mean atom's volume. The Mn has a moment of 4.26 μB. A real solute's may fluctuate or be screened, which this calculation can't show, and its size and heat depend on it. The cell has a net moment of 4.70 μB, along the solute's.", "On Sn1 the Mn would change the volume by −5.0 Å³, has a moment of 4.43 μB, and has 6 Pt at 2.91 Å and 6 Sn at 3.36 Å. On Pt it would change the volume by +1.5 Å³, has a moment of 3.57 μB, and has 1 Pt at 2.60 Å and 7 Sn at 2.72 to 2.90 Å.", "No site between the atoms was calculated. Each cell was relaxed again after the Mn had been pushed 0.3 Å off its place, so that no symmetry could hold it. That gained no more than 0.02 eV. A lower form may still have been missed. Zero-point motion and the entropy of vibrations are left out."]}, "run_times": {"this_property": ["Choice of a supercell: 2 s on 16 vCPUs (AMD EPYC).", "r²SCAN single point, 3 runs (10 atoms, 875 k-points): 24 to 25 s each on 4 vCPUs (AMD EPYC), summing to 74 s.", "r²SCAN single point, 6 runs (70 atoms, spin-polarised): from 94 s (18 k-points) to 8.2 min (5×5×5 k-mesh) on 16 vCPUs (AMD EPYC), summing to 26 min.", "r²SCAN relaxation in a fixed cell, 12 runs (70 atoms, 18 k-points): from 64 s (4 steps) to 6.3 min (spin-polarised, 5 steps) on 16 vCPUs (AMD EPYC), summing to 33 min.", "Together these used 16 vCPU-hours.", "Its runs, timed or not, include those on the perfect crystal, but not any shared ones behind its elements' energies and its competing phases."]}}